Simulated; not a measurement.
{"formula": "BaSr2CrO5", "space_group": "I4/mcm", "property": "magnetic ground state among collinear orders", "method": {"name": "r²SCAN+U (U = 1 eV on Cr)", "program": "dft", "known_error": "On oxides and halides with a U in our tests, it told rightly whether a magnet has a net moment or is an antiferromagnet in 158 of 184, missed measured ordered moments by 0.3 μB on average, and gave an order to 10 of 11 that really have none. Its competing phases and elements may have used any of our builds. Put on one zero, their energies agreed within 0.13 meV per atom in nine of ten, but about one magnetic run in fifty ended in another state."}, "notes": ["The moments are spins alone, and a site's is that within a sphere whose radius is about 0.4 of its atom's shortest bond.", "In our tests on oxides, the gap in r²SCAN with a U missed measured ones by 0.5 eV on average, and was about as often too wide as too narrow."], "caution": "Some of these results are doubtful; see the notes after them.", "structure": {"cell": {"a": 7.003, "c": 11.361}, "sites": [["Ba", "4a", 0, 0, 0.25], ["Sr", "8h", 0.1812, 0.6812, 0], ["Cr", "4b", 0, 0.5, 0.25], ["O", "4c", 0, 0, 0], ["O", "16l", 0.1371, 0.6371, 0.3493]], "relaxed_in": "r²SCAN+U (U = 1 eV on Cr)", "starting_structure": "a calculated one from the Alexandria database"}, "values": {"magnetic_order": "antiferromagnetic", "kind_of_order_is_decided_in_this_method": false, "net_moment_μB_per_formula_unit": 0.0, "site_moments_μB": {"Cr": [1.48, -1.48]}, "list_of_orders": [{"order": "spins opposed in none of the Cr–Cr pairs at 4.95 Å and all at 5.68 Å", "energy_meV_per_magnetic_atom": -0.4}, {"order": "spins opposed in half of the Cr–Cr pairs at 4.95 Å and all at 5.68 Å", "energy_meV_per_magnetic_atom": -0.4}, {"order": "the ground state's order (spins opposed in all of the Cr–Cr pairs at 4.95 Å and all at 5.68 Å)", "energy_meV_per_magnetic_atom": -0.3}, {"order": "parallel spins", "energy_meV_per_magnetic_atom": 0}]}, "ground_state": {"method": "r²SCAN+U", "program": "dft", "energy_above_hull_meV_per_atom": 0}, "notes_on_the_results": {"notes": ["By their coarse meshes of k-points, the list's energies can be several meV off.", "The lowest orders that were compared lie within 1 meV per magnetic atom of each other, so in this method the crystal would order only below about 10 K, if at all, unless other pairs of spins couple more strongly.", "The magnetic order is undecided, since the lowest states are too close to rank with confidence. One of them has a net moment of 2.0 μB per formula unit, and the values are for another. Spins are opposed in all of the Cr–Cr pairs at 4.95 Å and in all at 5.68 Å. The spins form alternating (101) layers, 3.0 Å apart.", "This is the lowest state found from eight collinear starts. The list's distances and energies, per Cr, are from rougher runs with fewer k-points, on the structure relaxed from parallel spins. With the full k-points, and relaxed only where that promised a gain, this state lies 0.3 meV per Cr below parallel spins. Relaxing this order promised next to no gain, so its structure is the one to which the parallel start relaxed. The order that is lowest in the list has no final run to set against this one, so the pattern of the opposed spins is in doubt. The gap depends on the order: in r²SCAN+U and on the same k-points, another state, with a net moment of 2.0 μB per formula unit, has a gap that is 0.34 eV narrower. The list leaves out further states, from +0.1 up.", "The electrons with a U may settle in several states, and this is the lowest that a search found in this cell."]}}